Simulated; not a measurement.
{"series": "Permittivity and gap: perovskite CaTiO₃, as a (001) film under biaxial strain", "what_changes": "the strain", "about": "These values are gathered from the members' own records, and the series may have further members that aren't given here. A pair of members is compared in the methods that have both. The methods disagree on it if two put it in opposite orders, each by more than any stated margin, and it's otherwise too close to tell if one is within that margin. Signs are counted likewise. A percentage is null where the mean size is within the margin. Agreement between methods doesn't show that they're right.", "quantities": [{"quantity": "1000 over the static permittivity normal to the film", "methods_and_checks": ["DFT in VASP at 0 K, in small ordered cells, from structures that the learned potential PET-MAD proposed. Each functional has its own relaxations. A ferroelectric cell's permittivity is that of one frozen domain. So a dopant or strain that makes it more polar can lower it here, and yet raise it at room temperature, by bringing the Curie point nearer. No such permittivity has a check against measurements. Of the checks against measurements that bear on such cells, r²SCAN+rVV10 passed 2 and missed 3, as the members' records say. Undoped CaTiO₃'s permittivity in r²SCAN+rVV10 is about 290 to 590 along its axes, against a measured 170 at room temperature (quoted by Železný and others)."], "members": [{"member": "−3%", "note": "By formal charges, its ions' shifts give a polarisation in µC/cm² of 19.7 in r²SCAN+rVV10, 21.5 in PBEsol and 16.6 in the LDA. Its own record lists a doubt.", "r²SCAN+rVV10": 23.5, "PBEsol": 26.5, "LDA": 18.5}, {"member": "−2%", "note": "By formal charges, its ions' shifts give a polarisation in µC/cm² of 13.7 in r²SCAN+rVV10, 15.6 in PBEsol and 9.4 in the LDA. Its own record lists a doubt.", "r²SCAN+rVV10": 13.6, "PBEsol": 17.1, "LDA": 7.1}, {"member": "−1%", "note": "By formal charges, its ions' shifts give a polarisation in µC/cm² of 6.5 in r²SCAN+rVV10, 9.4 in PBEsol and 0 in the LDA. Its own record lists a doubt.", "r²SCAN+rVV10": 3.6, "PBEsol": 7.3, "LDA": 1.6}, {"member": "0%", "note": "Its own record lists a doubt.", "r²SCAN+rVV10": 2.0, "PBEsol": 0.7, "LDA": 5.0}, {"member": "+1%", "note": "By formal charges, its ions' shifts give a polarisation in µC/cm² of 11 in r²SCAN+rVV10, 12.8 in PBEsol and 2.8 in the LDA. In the LDA a direction is too flat to resolve, so the value may be as low as 0. Its own record lists a doubt.", "r²SCAN+rVV10": 6.2, "PBEsol": 6.0, "LDA": 5.8}, {"member": "+2%", "note": "By formal charges, its ions' shifts give a polarisation in µC/cm² of 19.1 in r²SCAN+rVV10, 20.4 in PBEsol and 15.6 in the LDA. Its own record lists a doubt.", "r²SCAN+rVV10": 12.7, "PBEsol": 12.1, "LDA": 13.7}, {"member": "+3%", "note": "By formal charges, its ions' shifts give a polarisation in µC/cm² of 24.9 in r²SCAN+rVV10, 26.3 in PBEsol and 22.2 in the LDA. Its own record lists a doubt.", "r²SCAN+rVV10": 17.6, "PBEsol": 17.0, "LDA": 18.4}], "agreement": {"margin": 0.4, "all methods": {"on_each_member's_sign": {"agree": 7, "disagree": 0}, "on_each_pair's_order": {"agree": 16, "disagree": 3, "too_close_to_tell": 2}}, "PBEsol against r²SCAN+rVV10": {"on_each_member's_sign": {"agree": 7, "disagree": 0}, "on_each_pair's_order": {"agree": 19, "disagree": 1, "too_close_to_tell": 1}, "mean_difference": 1.07, "mean_absolute_difference_as_percent_of_the_mean_size": 16.3, "mean_absolute_difference_in_changes_between_members_as_percent_of_their_mean_size": 26.8}, "LDA against r²SCAN+rVV10": {"on_each_member's_sign": {"agree": 7, "disagree": 0}, "on_each_pair's_order": {"agree": 18, "disagree": 2, "too_close_to_tell": 1}, "mean_difference": -1.3, "mean_absolute_difference_as_percent_of_the_mean_size": 23.6, "mean_absolute_difference_in_changes_between_members_as_percent_of_their_mean_size": 43.3}}}, {"quantity": "1000 over the mean static permittivity", "methods_and_checks": ["DFT in VASP at 0 K, in small ordered cells, from structures that the learned potential PET-MAD proposed. Each functional has its own relaxations. A ferroelectric cell's permittivity is that of one frozen domain. So a dopant or strain that makes it more polar can lower it here, and yet raise it at room temperature, by bringing the Curie point nearer. No such permittivity has a check against measurements. Of the checks against measurements that bear on such cells, r²SCAN+rVV10 passed 2 and missed 3, as the members' records say. Undoped CaTiO₃'s permittivity in r²SCAN+rVV10 is about 290 to 590 along its axes, against a measured 170 at room temperature (quoted by Železný and others)."], "members": [{"member": "−3%", "note": "By formal charges, its ions' shifts give a polarisation in µC/cm² of 19.7 in r²SCAN+rVV10, 21.5 in PBEsol and 16.6 in the LDA. Its own record lists a doubt.", "r²SCAN+rVV10": 19.9, "PBEsol": 19.9, "LDA": 19.3}, {"member": "−2%", "note": "By formal charges, its ions' shifts give a polarisation in µC/cm² of 13.7 in r²SCAN+rVV10, 15.6 in PBEsol and 9.4 in the LDA. Its own record lists a doubt.", "r²SCAN+rVV10": 13.7, "PBEsol": 14.1, "LDA": 11.0}, {"member": "−1%", "note": "By formal charges, its ions' shifts give a polarisation in µC/cm² of 6.5 in r²SCAN+rVV10, 9.4 in PBEsol and 0 in the LDA. Its own record lists a doubt.", "r²SCAN+rVV10": 5.7, "PBEsol": 7.4, "LDA": 3.7}, {"member": "0%", "note": "Its own record lists a doubt.", "r²SCAN+rVV10": 2.3, "PBEsol": 0.9, "LDA": 5.2}, {"member": "+1%", "note": "By formal charges, its ions' shifts give a polarisation in µC/cm² of 11 in r²SCAN+rVV10, 12.8 in PBEsol and 2.8 in the LDA. In the LDA a direction is too flat to resolve, so the value may be as low as 0. Its own record lists a doubt.", "r²SCAN+rVV10": 4.4, "PBEsol": 5.4, "LDA": 0.2}, {"member": "+2%", "note": "By formal charges, its ions' shifts give a polarisation in µC/cm² of 19.1 in r²SCAN+rVV10, 20.4 in PBEsol and 15.6 in the LDA. Its own record lists a doubt.", "r²SCAN+rVV10": 13.9, "PBEsol": 14.6, "LDA": 11.8}, {"member": "+3%", "note": "By formal charges, its ions' shifts give a polarisation in µC/cm² of 24.9 in r²SCAN+rVV10, 26.3 in PBEsol and 22.2 in the LDA. Its own record lists a doubt.", "r²SCAN+rVV10": 20.5, "PBEsol": 20.8, "LDA": 18.9}], "agreement": {"margin": 0.4, "all methods": {"on_each_member's_sign": {"agree": 6, "disagree": 0, "too_close_to_tell": 1}, "on_each_pair's_order": {"agree": 17, "disagree": 2, "too_close_to_tell": 2}}, "PBEsol against r²SCAN+rVV10": {"on_each_member's_sign": {"agree": 7, "disagree": 0}, "on_each_pair's_order": {"agree": 20, "disagree": 0, "too_close_to_tell": 1}, "mean_difference": 0.386, "mean_absolute_difference_as_percent_of_the_mean_size": 6.8, "mean_absolute_difference_in_changes_between_members_as_percent_of_their_mean_size": 12.5}, "LDA against r²SCAN+rVV10": {"on_each_member's_sign": {"agree": 6, "disagree": 0, "too_close_to_tell": 1}, "on_each_pair's_order": {"agree": 17, "disagree": 2, "too_close_to_tell": 2}, "mean_difference": -1.47, "mean_absolute_difference_as_percent_of_the_mean_size": 20.0, "mean_absolute_difference_in_changes_between_members_as_percent_of_their_mean_size": 27.7}}}, {"quantity": "the permittivity between fields of ±1 MV/cm normal to the film", "methods_and_checks": ["DFT in VASP at 0 K, in small ordered cells, from structures that the learned potential PET-MAD proposed. Each functional has its own relaxations. Of the checks against measurements that bear on such cells, r²SCAN+rVV10 passed none and missed 1, as the members' records say."], "members": [{"member": "−3%", "note": "Its own record lists a doubt.", "r²SCAN+rVV10": 43.6, "PBEsol": 37.8, "LDA": 59.7}, {"member": "−2%", "note": "The field switches it in r²SCAN+rVV10 and the LDA. Its own record lists a doubt.", "r²SCAN+rVV10": 296.0, "PBEsol": 68.1, "LDA": 253.0}, {"member": "−1%", "note": "The field switches it in r²SCAN+rVV10 and PBEsol. Its own record lists a doubt.", "r²SCAN+rVV10": 237.0, "PBEsol": 258.0, "LDA": 191.0}, {"member": "0%", "note": "Its own record lists a doubt.", "r²SCAN+rVV10": 189.0, "PBEsol": 206.0, "LDA": 145.0}, {"member": "+1%", "note": "Its own record lists a doubt.", "r²SCAN+rVV10": 136.0, "PBEsol": 140.0, "LDA": 115.0}, {"member": "+2%", "note": "Its own record lists a doubt.", "r²SCAN+rVV10": 76.7, "PBEsol": 79.5, "LDA": 71.4}, {"member": "+3%", "note": "Its own record lists a doubt.", "r²SCAN+rVV10": 56.3, "PBEsol": 58.2, "LDA": 53.8}], "agreement": {"margin": 5.7, "all methods": {"on_each_member's_sign": {"agree": 7, "disagree": 0}, "on_each_pair's_order": {"agree": 16, "disagree": 5}}, "PBEsol against r²SCAN+rVV10": {"on_each_member's_sign": {"agree": 7, "disagree": 0}, "on_each_pair's_order": {"agree": 17, "disagree": 4}, "mean_difference": -26.7, "mean_absolute_difference_as_percent_of_the_mean_size": 27.1, "mean_absolute_difference_in_changes_between_members_as_percent_of_their_mean_size": 64.5}, "LDA against r²SCAN+rVV10": {"on_each_member's_sign": {"agree": 7, "disagree": 0}, "on_each_pair's_order": {"agree": 20, "disagree": 1}, "mean_difference": -20.8, "mean_absolute_difference_as_percent_of_the_mean_size": 17.2, "mean_absolute_difference_in_changes_between_members_as_percent_of_their_mean_size": 24.9}}}, {"quantity": "the gap, in eV", "methods_and_checks": ["DFT in VASP at 0 K, in small ordered cells, from structures that the learned potential PET-MAD proposed. Each functional has its own relaxations, but for the hybrids and any G₀W₀, which are on the r²SCAN+rVV10 structures. Of the checks against measurements that bear on such cells, HSE06 passed 1 and missed none, as the members' records say."], "members": [{"member": "−3%", "note": "Its own record lists a doubt.", "r²SCAN+rVV10": 3.15, "PBEsol": 2.74, "LDA": 2.66, "HSE06": 4.31, "dielectric-dependent hybrid": 4.29}, {"member": "−2%", "note": "Its own record lists a doubt.", "r²SCAN+rVV10": 3.04, "PBEsol": 2.64, "LDA": 2.53, "HSE06": 4.19, "dielectric-dependent hybrid": 4.13}, {"member": "−1%", "note": "Its own record lists a doubt.", "r²SCAN+rVV10": 2.91, "PBEsol": 2.53, "LDA": 2.43, "HSE06": 4.05, "dielectric-dependent hybrid": 3.96}, {"member": "0%", "note": "Its own record lists a doubt.", "r²SCAN+rVV10": 2.84, "PBEsol": 2.42, "LDA": 2.42, "HSE06": 3.97, "dielectric-dependent hybrid": 3.87}, {"member": "+1%", "note": "Its own record lists a doubt.", "r²SCAN+rVV10": 2.92, "PBEsol": 2.56, "LDA": 2.38, "HSE06": 4.07, "dielectric-dependent hybrid": 4.0}, {"member": "+2%", "note": "Its own record lists a doubt.", "r²SCAN+rVV10": 3.07, "PBEsol": 2.72, "LDA": 2.59, "HSE06": 4.23, "dielectric-dependent hybrid": 4.23}, {"member": "+3%", "note": "Its own record lists a doubt.", "r²SCAN+rVV10": 3.19, "PBEsol": 2.83, "LDA": 2.75, "HSE06": 4.37, "dielectric-dependent hybrid": 4.42}], "agreement": {"margin": 0.02, "all methods": {"on_each_member's_sign": {"agree": 7, "disagree": 0}, "on_each_pair's_order": {"agree": 17, "disagree": 2, "too_close_to_tell": 2}}, "PBEsol against r²SCAN+rVV10": {"on_each_member's_sign": {"agree": 7, "disagree": 0}, "on_each_pair's_order": {"agree": 19, "disagree": 0, "too_close_to_tell": 2}, "mean_difference": -0.383, "mean_absolute_difference_as_percent_of_the_mean_size": 12.7, "mean_absolute_difference_in_changes_between_members_as_percent_of_their_mean_size": 20.8}, "LDA against r²SCAN+rVV10": {"on_each_member's_sign": {"agree": 7, "disagree": 0}, "on_each_pair's_order": {"agree": 18, "disagree": 1, "too_close_to_tell": 2}, "mean_difference": -0.48, "mean_absolute_difference_as_percent_of_the_mean_size": 15.9, "mean_absolute_difference_in_changes_between_members_as_percent_of_their_mean_size": 30.4}, "HSE06 against r²SCAN+rVV10": {"on_each_member's_sign": {"agree": 7, "disagree": 0}, "on_each_pair's_order": {"agree": 20, "disagree": 0, "too_close_to_tell": 1}, "mean_difference": 1.15, "mean_absolute_difference_as_percent_of_the_mean_size": 38.2, "mean_absolute_difference_in_changes_between_members_as_percent_of_their_mean_size": 11.9}, "dielectric-dependent hybrid against r²SCAN+rVV10": {"on_each_member's_sign": {"agree": 7, "disagree": 0}, "on_each_pair's_order": {"agree": 20, "disagree": 0, "too_close_to_tell": 1}, "mean_difference": 1.11, "mean_absolute_difference_as_percent_of_the_mean_size": 36.8, "mean_absolute_difference_in_changes_between_members_as_percent_of_their_mean_size": 52.4}}}]}